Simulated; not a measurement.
{"formula": "CuAlSe2", "space_group": "P-4m2", "property": "electronic permittivity and Born charges", "method": {"name": "HSE06 perturbation theory, with the ions held, on the structure from r²SCAN+rVV10", "program": "dft", "known_error": "In our tests of HSE06 on 19 crystals without moments, the electronic permittivity was typically 2% from the measured one, and at worst 35% too low."}, "notes": ["The indices and the reflectance, at normal incidence, hold well below the gap and above the vibrations, and the polarisability is by Clausius and Mossotti's relation. A single permittivity is a mean over directions, and the single index and the reflectance follow from the mean electronic permittivity. The principal indices are listed lowest first, and the birefringence is their spread.", "Tensors have x along a and y in the plane of a and b, and a Born tensor is that of the atom at its site's listed position, with a row for each direction of the field.", "The structure's stability wasn't tested in HSE06.", "The remaining notes are on the crystal's structure and ground state.", "r²SCAN+rVV10 puts Cu's and Ag's filled d levels too high, so such a compound's gap is typically 0.6 to 1.1 eV too narrow, and can close."], "values": {"electronic_permittivity": 5.84, "refractive_index": 2.42, "principal_refractive_indices": [2.247, 2.496, 2.496], "birefringence": 0.249, "reflectance_below_the_gap": 0.172, "electronic_polarisability_Å3_per_formula_unit": 12.5, "electronic_permittivity_tensor": [[6.23, 0, 0], [0, 6.23, 0], [0, 0, 5.05]], "born_charges_e": [{"site": "Cu", "mean": 0.49, "tensor": [[0.52, 0, 0], [0, 0.52, 0], [0, 0, 0.43]]}, {"site": "Al", "mean": 2.41, "tensor": [[3.01, 0, 0], [0, 3.01, 0], [0, 0, 1.22]]}, {"site": "Se", "mean": -1.45, "tensor": [[-2.11, 0, 0], [0, -1.42, 0], [0, 0, -0.82]]}]}, "measured": ["Measured on CuAlSe2 (chalcopyrite, I-42d): electronic permittivity 6.3 (from refractive index squared).", "Measured on CuAlSe2 (chalcopyrite, I-42d): refractive index 2.6."], "structure": {"cell": {"a": 3.868, "c": 5.691}, "sites": [["Cu", "1a", 0, 0, 0], ["Al", "1b", 0.5, 0.5, 0], ["Se", "2g", 0, 0.5, 0.2667]], "relaxed_in": "r²SCAN+rVV10", "starting_structure": "a calculated one from the Alexandria database"}, "ground_state": {"method": "r²SCAN+rVV10", "program": "dft", "energy_above_hull_meV_per_atom": 100, "magnetic_order": "none"}, "notes_on_the_results": {"notes": ["The remaining notes are on the crystal's structure and ground state.", "The crystal lies 100 meV per atom above another structure of this formula, a measured one (COD 1542202) in space group I-42d."]}, "run_times": {"this_property": ["HSE06 single point (4 atoms, 75 k-points): 10 s on 16 vCPUs (Intel Xeon).", "HSE06 DFPT permittivity and Born charges with their ground state (4 atoms, 75 k-points, 600-point k-mesh for the field's response in a reduced basis, 800-point k-mesh for the sum of the electric susceptibility, 3×3×3 k-mesh for the exact exchange in that response): 3.7 min on 16 vCPUs (AMD EPYC).", "Together these used 62 vCPU-minutes."]}}